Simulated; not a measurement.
{"formula": "CoRu2Al3", "space_group": "P4/mmm", "property": "relaxed structure and formation energy", "method": {"name": "r²SCAN", "program": "dft", "known_error": "On magnetic metals in our tests, it missed measured formation enthalpies by 0.08 eV per atom and volumes by 2% on average. Its competing phases and elements may have used any of our builds. Put on one zero, their energies agreed within 0.13 meV per atom in nine of ten, but about one magnetic run in fifty ended in another state."}, "notes": ["A learned potential took the relaxation's first steps, and DFT finished it. No distortion of lower symmetry was looked for, except any that an order of spins or orbitals brings, so the crystal may be unstable against one.", "The hull is built from a list of measured and predicted phases of these elements, in the same method. Most of those were relaxed by a learned potential and then loosely by DFT, which in a few left the potential's cell as it was.", "In our tests the cohesive energies of 22 transition metals missed by 0.4 eV per atom on average, and a compound carries its elements' errors in proportion.", "The states at the Fermi level are averaged over about 0.1 eV.", "A label such as Al1 counts that element's sites, in the structure's order.", "The formation energy is relative to ferromagnetic fcc Co (lower in r²SCAN than its usual form), hcp Ru and fcc Al.", "r²SCAN puts the magnetic metals Cr, Fe and Co too low in energy beside many of their compounds, so one that has been made can seem unstable, most of all where that element is among its competing phases. In our tests, the formation energies of CoSb, Co₂P, Zr₂Co, HfCo₂, FeGe, FeSi and Cr₃Si lay about 0.1 to 0.2 eV per atom above measured ones, but those of Pt's alloys with Cr or Fe (CrPt₃, FePt, FePt₃ and Fe₃Pt) lay about as far below.", "r²SCAN can give a metal moments that are too large, or that the real one lacks, and can choose the wrong order."], "caution": "Some of these results are doubtful; see the notes after them.", "values": {"formation_energy_eV_per_atom": -0.643, "energy_above_hull_meV_per_atom": 22, "cohesive_energy_eV_per_atom": 5.33, "band_gap_eV": 0.0, "states_at_fermi_level_per_eV_per_atom": 0.63, "unenhanced_sommerfeld_coefficient_mJ_per_K2_per_mol_of_atoms": 1.49, "density_g_per_cm3": 7.44, "volume_Å3_per_atom": 12.72, "magnetic_order": "antiferromagnetic", "kind_of_order_is_decided_in_this_method": true, "net_moment_μB_per_formula_unit": 0.0, "dimensions_of_bonding": 3, "is_polar": false, "nearest_neighbours_Å": {"Co–Al": 2.51, "Ru–Al": 2.55}, "neighbours": {"Co": "8 Al at 2.51 Å, 2 Ru at 2.88 Å and 4 Co at 2.95 Å", "Ru": "8 Al (4 at 2.55 and 4 at 2.58 Å), 1 Co at 2.88 Å and 5 Ru (4 at 2.95 and 1 at 3.04 Å)", "Al1": "8 Ru at 2.58 Å and 6 Al (4 at 2.95 and 2 at 3.00 Å)", "Al2": "4 Co at 2.51 Å, 4 Ru at 2.55 Å and 6 Al (1 at 2.80, 4 at 2.95 and 1 at 3.00 Å)"}, "lowest_mixture_of_other_formulas": [{"formula": "CoRuAl2", "space_group": "Fm-3m", "share_of_atoms": 0.667, "formation_energy_eV_per_atom": -0.642, "structure_is_from": "the Materials Project"}, {"formula": "RuAl", "space_group": "Pm-3m", "share_of_atoms": 0.333, "formation_energy_eV_per_atom": -0.712, "structure_is_from": "the Materials Project"}], "energy_above_that_mixture_meV_per_atom": 22}, "structure": {"cell": {"a": 2.945, "c": 8.796}, "sites": [["Co", "1a", 0, 0, 0], ["Ru", "2g", 0, 0, 0.327], ["Al", "1d", 0.5, 0.5, 0.5], ["Al", "2h", 0.5, 0.5, 0.1594]], "relaxed_in": "r²SCAN", "before_relaxation": {"source": "a calculated one from the Alexandria database", "space_group": "P4/mmm", "cell": {"a": 2.964, "c": 8.87}, "sites": [["Co", "1a", 0, 0, 0], ["Ru", "2g", 0, 0, 0.3272], ["Al", "1d", 0.5, 0.5, 0.5], ["Al", "2h", 0.5, 0.5, 0.1597]]}}, "notes_on_the_results": {"notes": ["Another structure of this formula, one built by analogy with a form of NiRu₂Al₃, in space group Cmmm, lies 8 meV per atom below the crystal. That structure has a formation energy of −0.651 eV per atom and 12.7 Å³ per atom, and is listed with 6 atoms in its primitive cell. On its own mesh of k-points, that structure's gap is zero in r²SCAN.", "In its magnetic order, a distortion strains the crystal by up to 0.4%, which is averaged out in the structure that is given."]}, "run_times": {"relaxation_and_ground_state": ["The learned potential PET-OMat, first guess at the structure, which DFT may not use (6 atoms): 11 s on 4 vCPUs (AMD EPYC).", "r²SCAN single point, 11 runs: from 4 s (6 atoms, 600 k-points, light settings) to 34 s (12 atoms, 400 k-points, spin-polarised, light settings) on 4 vCPUs (Intel Xeon), summing to 2.5 min.", "r²SCAN single point, 4 runs (spin-polarised): from 8 s (12 atoms, 400 k-points, light settings) to 24 s (24 atoms, 200 k-points, light settings) on 16 vCPUs (AMD EPYC), summing to 51 s.", "r²SCAN relaxation, 2 runs (6 atoms, 486 k-points): 9 s (6 steps) and 9 s (4 steps) on 4 vCPUs (Intel Xeon).", "r²SCAN relaxation, 3 runs: from 6 s (6 atoms, 1,152 k-points, 4 steps) to 16 s (12 atoms, 576 k-points, spin-polarised, 4 steps) on 16 vCPUs (AMD EPYC), summing to 33 s.", "r²SCAN single point with band energies (12 atoms, 576 k-points, bands at 254 k-points, spin-polarised): 21 s on 16 vCPUs (AMD EPYC).", "Together these used 40 vCPU-minutes."]}}